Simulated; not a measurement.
{"formula": "ZnGa2SiAs4", "space_group": "I-42m", "property": "electronic permittivity and Born charges", "method": {"name": "HSE06 perturbation theory, with the ions held, on the structure from r²SCAN", "program": "dft", "known_error": "In our tests of HSE06 on 19 crystals without moments, the electronic permittivity was typically 2% from the measured one, and at worst 35% too low."}, "notes": ["The structure's stability wasn't tested in HSE06.", "The remaining notes are on the crystal's structure and ground state.", "The gap in r²SCAN is typically 20 to 30% too narrow, by our tests."], "caution": "Some of these results are doubtful; see the notes after them.", "values": {"electronic_permittivity": null, "refractive_index": null, "principal_refractive_indices": null, "birefringence": null, "reflectance_below_the_gap": null, "electronic_polarisability_Å3_per_formula_unit": null, "electronic_permittivity_tensor": null, "born_charges_e": null}, "structure": {"cell": {"a": 5.638, "c": 11.122}, "sites": [["Zn", "2a", 0, 0, 0], ["Ga", "4d", 0, 0.5, 0.25], ["Si", "2b", 0, 0, 0.5], ["As", "8i", 0.2435, 0.2435, 0.3781]], "relaxed_in": "r²SCAN", "starting_structure": "a calculated one from the Alexandria database"}, "ground_state": {"method": "r²SCAN", "program": "dft", "energy_above_hull_meV_per_atom": 1, "magnetic_order": "none"}, "notes_on_the_results": {"notes": ["The numbers that follow are only as calculated, and are too unsure to count as results. The response to a field didn't converge with the k-points of our usual mesh, and a run on a finer one gave no result.", "Electronic permittivity ε∞, with the ions held: 10.00 in the plane of a and b and 10.07 along c, with a mean of 10.02. Well below the gap and above the vibrations, the mean gives a refractive index of 3.166, and the birefringence is 0.012, with the higher index for a field along c.", "Born charges in e, as means over directions: Zn +1.76 (principal values +1.55, +1.87 and +1.87), Ga +2.22, Si +1.75, As −1.99.", "Where the gap without exact exchange is narrow or closed, as it is here, HSE06's electronic permittivity can be far off."]}, "run_times": {"this_property": ["HSE06 single point (8 atoms, 75 k-points): 35 s on 16 vCPUs (AMD EPYC).", "HSE06 DFPT permittivity and Born charges with their ground state (8 atoms, 75 k-points): 10 min on 16 vCPUs (AMD EPYC).", "r²SCAN DFPT permittivity and Born charges with their ground state (8 atoms, 75 k-points): 1.8 min on 4 vCPUs (AMD EPYC).", "r²SCAN DFPT permittivity and Born charges with their ground state, 2 runs (8 atoms): 1.8 min (147 k-points, 256-point k-mesh for the field's response in a reduced basis) and 16 min (600 k-points, 1,920-point k-mesh for the field's response in a reduced basis) on 16 vCPUs.", "HSE06 DFPT permittivity and Born charges with their ground state, unfinished (8 atoms, 6×6×6 k-mesh): 5.0 h on 16 vCPUs (AMD EPYC).", "Together these used 88 vCPU-hours."]}}